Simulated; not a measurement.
{"formula": "Ti7Co3", "space_group": "P6_3mc", "property": "magnetic ground state among collinear orders", "method": {"name": "r²SCAN", "program": "dft", "known_error": "On metals of V to Ni other than oxides and halides in our tests, it told rightly whether a magnet has a net moment or is an antiferromagnet in 82 of 96, made strong magnets' net moments 14% too large on average, and gave moments to 13 of 22 that have no magnetic order. Its competing phases and elements may have used any of our builds. Put on one zero, their energies agreed within 0.13 meV per atom in nine of ten, but about one magnetic run in fifty ended in another state."}, "notes": ["r²SCAN puts the magnetic metals Cr, Fe and Co too low in energy beside many of their compounds, so one that has been made can seem unstable, most of all where that element is among its competing phases."], "values": {"magnetic_order": "none", "kind_of_order_is_decided_in_this_method": true, "net_moment_μB_per_formula_unit": 0.0}, "structure": {"cell": {"a": 8.195, "c": 5.221}, "sites": [["Ti", "2b", "1/3", "2/3", 0], ["Ti", "6c", 0.1317, 0.8683, 0.1906], ["Ti", "6c", 0.4637, 0.5363, 0.4835], ["Co", "6c", 0.1911, 0.8089, 0.7395]], "relaxed_in": "r²SCAN", "starting_structure": "a calculated one from the Alexandria database"}, "ground_state": {"method": "r²SCAN", "program": "dft", "energy_above_hull_meV_per_atom": 115}, "notes_on_the_results": {"notes": ["No lower state came from starting with parallel or opposed spins."]}}